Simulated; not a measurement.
{"formula": "Mg2V2O7", "space_group": "P-1", "property": "point defect", "of": {"defect": "interstitial O"}, "method": {"name": "r²SCAN supercell at one k-point, searched from several starting structures in PBEsol, corrected for its size, and set against HSE06's band edges, with the energies of the states that are stable or nearly so from a larger supercell of 176 atoms", "program": "VASP 6.6.1, with our DFT code for the band edges and the permittivity, and pydefect 0.10.1 for the correction", "known_error": "This sort of defect wasn't checked systematically, but donors' levels deeper than 0.1 eV were 0.4 eV from measured ones on average, and anion vacancies' 0.6 eV; formation energies were 0.5 eV off for Schottky and Frenkel pairs, nearly all in halides, and a like calculation of neutral oxygen vacancies was 0.8 eV off; those tests had no larger supercell."}, "notes": ["Charges from +2 to −2 were calculated, in a supercell of 88 atoms whose images lie 10.5 Å apart. There, at one mean-value k-point, away from Γ, VASP relaxed 69 defect structures with PBEsol, and then, with r²SCAN, the best at each charge that the defect held. A relaxation stops, often at its first step in the second functional, once it is predicted to gain under 4 meV more in the first or 8 meV in the second, and that gain is counted. One that runs out of steps may have up to 50 meV left. The size correction (after Kumagai and Oba) uses a static permittivity of 7.6 to 18.7 by axis.", "Each charge's spin was chosen at a k-point that splits degenerate levels, and in PBEsol unless another came close there, so a higher one may be the true one. Only its likeliest places were calculated, so a lower one may have been missed. Only the nearest neighbours are listed, so longer bonds may be left out. In such a compound of V, HSE06's gap may be too wide as well as too narrow, and the levels' depths err with it. The edges' error also passes into the formation energies of charged states, and of those with a shallow or localised carrier.", "The remaining notes are on the crystal's structure and ground state.", "A real form can lie above another if it is made at high pressure or temperature. DFT can also misrank two forms, as r²SCAN puts rutile above anatase, and hcp Co above bcc.", "In our tests on thirteen oxides of pentavalent V, the gap in r²SCAN was from 13% narrower than the measured one to 30% wider, and more often wider."], "caution": "Some of these results are doubtful; see the notes after them.", "structure": {"cell": {"a": 4.93, "b": 5.407, "c": 10.593, "alpha": 101.01, "beta": 102.38, "gamma": 98.56}, "sites": [["Mg", "2i", 0.012, 0.2896, 0.084], ["Mg", "2i", 0.0738, 0.2869, 0.5832], ["V", "2i", 0.3575, 0.2905, 0.8634], ["V", "2i", 0.4621, 0.1524, 0.3598], ["O", "2i", 0.1325, 0.4599, 0.7863], ["O", "2i", 0.1925, 0.0784, 0.933], ["O", "2i", 0.2095, 0.0543, 0.4379], ["O", "2i", 0.2642, 0.6147, 0.5402], ["O", "2i", 0.2929, 0.5813, 0.0449], ["O", "2i", 0.317, 0.2636, 0.2345], ["O", "2i", 0.3981, 0.1193, 0.7096]], "relaxed_in": "r²SCAN", "starting_structure": "a measured one from the Crystallography Open Database"}, "values": {"host_band_gap_eV": 4.32, "stable_charges": null, "transition_levels": [{"charges": "+2/+1", "above_valence_band_eV": 1.05, "below_conduction_band_eV": 3.27}, {"charges": "+1/0", "above_valence_band_eV": 1.54, "below_conduction_band_eV": 2.77}, {"charges": "0/-2", "above_valence_band_eV": 2.79, "below_conduction_band_eV": 1.53}], "formation_energy_with_fermi_level_at_valence_band_top_eV": {"+2": -0.11, "+1": 0.94, "0": 2.48, "-1": 5.38, "-2": 8.07}, "formation_energy_with_fermi_level_in_mid_gap_eV": 2.48, "growth_for_these_energies": {"favours_the_defect": "most", "chemical_potentials_from_elements_at_0_K_eV": {"O": -1.1}, "in_equilibrium_with": ["O₂ gas at 1000 K and 1 bar"]}, "opposite_growth": {"chemical_potentials_from_elements_at_0_K_eV": {"O": -1.95}, "in_equilibrium_with": ["solid Mg₃V₂O₈ from the Materials Project", "solid V₉O₁₇"], "adds_to_formation_energy_eV": 0.85}, "unpaired_electrons": {"+2": 2, "+1": 1, "0": 0, "-2": 0}, "capture_of_a_carrier": {"charge_before": -2, "captures": "hole", "zero_phonon_line_eV": 2.68, "relaxation_energy_eV": 1.25, "mean_phonon_energy_meV": 38, "huang_rhys_factor": 32.6, "classical_barrier_to_nonradiative_capture_eV": 0.41, "emission_peak_if_radiative_eV": 1.43, "emission_width_at_300_K_eV": 0.65}}, "ground_state": {"method": "r²SCAN", "program": "our DFT code", "energy_above_hull_meV_per_atom": 9, "magnetic_order": "none"}, "notes_on_the_results": {"notes": ["Aligned by the mean electrostatic potential, HSE06's valence-band top lies 0.70 eV below r²SCAN's, and its conduction-band bottom 0.55 eV above r²SCAN's, whose gap is 3.07 eV with the supercell's settings. Unless it is said below, a deep level stays put while those edges move, so its depth changes by that edge's shift.", "With r²SCAN, VASP also relaxed the states that are stable or nearly so in a larger supercell, of 176 atoms whose images lie 13.2 Å apart, and corrected them likewise. That changed their energies by −0.04 eV at +2, −0.04 eV at +1, −0.02 eV at 0, −0.03 eV at −1, 0.00 eV at −1 with the hole trapped and +0.04 eV at −2. The results include those changes, while the structures, the relaxation that follows a capture and any other state's energy are the first cell's. Counting from the valence-band top, the first cell alone gave (+2/+1) at 1.05 eV; (+1/0) at 1.53 eV; (0/−2) at 2.76 eV.", "The level (0/−2) takes more than one electron at once (negative U), and there the charge −1 lies 0.11 eV higher.", "At a charge of −2, it has 2 V at 1.85 to 1.96 Å and 1 Mg at 2.05 Å. At a charge of 0, it has 1 O at 1.52 Å, and one O atom has moved 0.9 Å away from it. At a charge of +1, with one unpaired electron and 89% of the atoms' spin on two O, it has 1 O at 1.32 Å. At a charge of +2, with two unpaired electrons and 90% of the atoms' spin on two O, it has 1 O at 1.24 Å, and one V atom has moved 0.9 Å away from it.", "From its element at 0 K, whatever else that would form, it costs 1.10 eV less.", "At a charge of −2 the defect can capture a hole from the valence-band top, which frees 2.68 eV. The atoms then move, by 6.0 amu^½ Å in mass-weighted distance, and give 1.25 eV to phonons, so the emission peaks at 1.43 eV. Of that relaxation, 0.27 eV is the correction for the cell's size, mostly for the ions' polarisation beyond it. The motion and its forces are only those within the cell. By the forces that set off that motion, the phonons' mean energy is 38 meV, and so the Huang–Rhys factor is 33. That makes the band 0.52 eV wide at half its height in the cold, and 0.65 eV at 300 K. The two states' parabolas cross 0.41 eV up, which is the classical barrier to capture without light. Any error in HSE06's gap passes into these energies. This capture is at the level (−1/−2), 2.68 eV above the valence-band top and 1.63 eV below the conduction-band bottom. That isn't among the levels above, since the state at a charge of −1 misses being stable by 0.11 eV where it comes nearest. In that state, with one unpaired electron and 85% of the atoms' spin on two O, it has 2 V at 1.80 to 2.02 Å and 1 O at 2.02 Å. Stiff modes rule the phonons' mean energy, so the Huang–Rhys factor is a lower bound. The hole is taken from its band's edge, though by this method it first traps itself in this crystal, by 0.74 eV, which would lower the zero-phonon line by as much. In our tests in GaN, this method's emission peaks were 0.15 to 0.9 eV too low.", "A separate search, for the crystal's doping limits, found this defect lower in the first supercell, with a formation energy at the valence-band top of 11.99 eV at a charge of −3. So which charges are stable isn't settled, nor is any level or energy that this undercuts.", "These numbers aren't settled, and are only for information. The charges that came out stable are +2, +1, 0 and −2.", "O₂ is taken as no richer than at 1000 K and 1 bar, and all else is at 0 K. With the Fermi level less than 0.06 eV above the valence-band top, or less than 0.28 eV below the conduction-band bottom, its energy is below zero, so it would form until it had pushed the Fermi level back.", "The remaining notes are on the crystal's structure and ground state.", "The crystal lies 9 meV per atom above another structure of this formula, a measured one (COD 9009746) in space group P2_1/c."]}, "run_times": {"this_property": ["Our DFT code, r²SCAN single point (22 atoms, 40 k-points): 23 s on 4 vCPUs (Intel Xeon).", "Our DFT code, HSE06 single point with band energies (22 atoms, 24 k-points, bands at 5 k-points): 97 s on 16 vCPUs (AMD EPYC).", "Our DFT code, r²SCAN single point with band energies (22 atoms, 84 k-points, bands at 4 k-points): 7 s on 16 vCPUs (AMD EPYC).", "Our DFT code, r²SCAN DFPT Γ-point phonons, permittivity and Born charges with their ground state (22 atoms, 40 k-points, further k-points of its own for the field's response): 5 s on one H100 GPU.", "pydefect, finite-size charge corrections, 67 runs: 2 to 8 s each on 4 vCPUs (AMD EPYC), summing to 3.1 min.", "Its runs, timed or not, include those on the perfect crystal, and any on an element, but not those behind its hull of competing phases."]}}